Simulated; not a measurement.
{"formula": "PbCuAsS3", "space_group": "Pmn2_1", "property": "an insulator's gap by self-consistent GW, the same whatever the starting functional", "method": {"name": "QSGW, starting from the crystal as relaxed in r²SCAN", "program": "Our DFT code; VASP 6.6.1", "in_general": "Quasiparticle self-consistent GW iterates the levels and orbitals until they reproduce themselves, so it doesn't depend on the starting functional. Its screening lacks the attraction between electrons and holes and is too weak, so its gaps were 0.55 eV wider than measured ones on average over 154 crystals (Großmann and colleagues, 2025). Spin–orbit coupling and phonons, which both narrow gaps, are left out. Our DFT code calculates the first step and VASP the further cycles. Our own scripts extrapolate the first step in plane waves and k-points, add the cycles' change, corrected for their coarse mesh, and interpolate onto denser bands."}, "values": {"band_gap_by_QSGW_in_eV": null, "least_direct_gap_by_QSGW_in_eV": null}, "structure": {"cell": {"a": 7.615, "b": 8.148, "c": 8.954}, "sites": [["Pb", "2a", 0, 0.0485, 0], ["Pb", "2a", 0, 0.419, 0.308], ["Cu", "4b", 0.239, 0.226, 0.7304], ["As", "2a", 0, -0.0002, 0.4667], ["As", "2a", 0, 0.5671, 0.8814], ["S", "2a", 0, 0.2472, 0.5828], ["S", "2a", 0, 0.7177, 0.1], ["S", "4b", 0.2249, 0.0467, 0.3039], ["S", "4b", 0.2279, 0.3953, 0.9373]], "relaxed_in": "r²SCAN", "starting_structure": "a measured one from the Crystallography Open Database"}, "notes_on_the_results": {"notes": ["QSGW: no result. GW on this cell needed more memory than we give it."]}, "run_times": {"this_calculation": ["Our DFT code, G₀W₀@HSE06 quasiparticle energies with their ground state, 2 runs (24 atoms, 1,394 bands, 100 eV screening cutoff): 42 min (4 k-points) and 4.0 h (8 k-points) on 16 vCPUs (AMD EPYC).", "Our DFT code, G₀W₀@r²SCAN quasiparticle energies with their ground state, 2 runs (24 atoms, 1 k-point): 2.7 min (1,394 bands, 100 eV screening cutoff) and 18 min (1,505 bands, 105 eV screening cutoff) on 4 vCPUs (Intel Xeon).", "Our DFT code, G₀W₀@r²SCAN quasiparticle energies with their ground state (24 atoms, 1 k-point, 2,822 bands, 165 eV screening cutoff): 2.6 min on 16 vCPUs (AMD EPYC).", "Our DFT code, G₀W₀@r²SCAN quasiparticle energies with their ground state (24 atoms, 1 k-point, 5,437 bands, 260 eV screening cutoff): 7.6 min on 60 vCPUs (AMD EPYC).", "Our DFT code, r²SCAN single point with band energies (24 atoms, 3×3×3 k-mesh, bands at 1 k-point): 27 s on 4 vCPUs (AMD EPYC)."]}}